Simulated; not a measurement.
{"formula": "RbKRe2O8", "space_group": "C2/m", "property": "band gap", "method": {"name": "HSE06, without phonons or spin–orbit coupling, but for the values that name the coupling", "program": "dft"}, "notes": ["The change that spin–orbit coupling makes to the gap is from HSE06 made self-consistent with it.", "Coordinates of k are in the reciprocal axes of the conventional cell."], "structure": {"cell": {"a": 10.998, "b": 6.044, "c": 7.246, "beta": 112.05}, "sites": [["Rb", "2a", 0, 0, 0], ["K", "2d", 0, 0.5, 0.5], ["Re", "4i", 0.2191, 0, 0.6982], ["O", "4i", 0.1553, 0, 0.4398], ["O", "4i", 0.3885, 0, 0.7848], ["O", "8j", 0.1628, 0.2311, 0.7818]], "relaxed_in": "r²SCAN", "starting_structure": "a calculated one from the Alexandria database"}, "values": {"band_gap_eV": 5.9, "gap_type": "indirect", "valence_top_at": "zone-boundary point k = (1, 0, −0.5)", "conduction_bottom_at": "zone-boundary point k = (0.5, 0.5, −0.5)", "least_direct_gap_eV": 5.99, "least_direct_gap_at": "zone-boundary point k = (0, 0, 0.5)", "band_gap_with_spin_orbit_eV": 5.88, "least_direct_gap_with_spin_orbit_eV": 5.97}, "ground_state": {"method": "r²SCAN", "program": "dft", "energy_above_hull_meV_per_atom": 42, "band_gap_eV": 4.82, "band_gap_with_spin_orbit_eV": 4.8, "magnetic_order": "none"}, "notes_on_the_results": {"on_the_method": {"known_error": "In our tests on 35 oxides of early transition metals to which it gave over 4 eV, HSE06's gap was always wider than the measured one, mostly an edge of absorption, by 1.0 eV on average."}}, "run_times": {"this_property": ["HSE06 single point with band energies, 2 runs (12 atoms): 15 s (18 k-points, bands at 2 k-points) and 16 s (3×3×3 k-mesh, bands at 5 k-points) on 16 vCPUs (Intel Xeon).", "HSE06+SOC single point with band energies (12 atoms, 18 k-points, bands at 2 k-points): 57 s on 16 vCPUs (Intel Xeon).", "Together these used 23 vCPU-minutes."]}}